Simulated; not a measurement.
{"film": "amorphous TiO₂", "gas": "H₂O", "method": "Plane-wave PAW DFT in VASP 6.6.1, at Γ, in fixed periodic cells with one neutral molecule or atom of the gas. The learned potential PET-MAD-S 1.6, with D3, proposed the sites and paths, and chose the optimiser's steps. Any structure here was then relaxed on r²SCAN+rVV10's own forces, with a cutoff of 400 eV and VASP's standard PAW datasets for most non-metals. Those settings also gave the vibrations, and leave multiple bonds such as N₂'s about 1% too long. Energies are single points at those structures, with more accurate datasets and a cutoff of 600 eV, in r²SCAN+rVV10, rev-vdW-DF2, PBE0-D3(BJ) and r²SCAN. The last lacks long-range dispersion, and any of them may prefer another site or path than the first's. Spin is assumed to be absent. Energies have no zero-point or thermal term, unless they say so.", "cells": "The film is modelled by 6 periodic cells, with no surface, which were chosen from 8 for a low energy and a wide gap. First the learned potential PET-MAD-S 1.6 quenched them from the melt at a median of about 50 K/ps, with springs to keep hot anions from pairing. r²SCAN, in an earlier build of our DFT code, then aged each by keeping whichever of over 100 local disturbances lowered it, and r²SCAN+rVV10 relaxed it to zero stress. This case tried 5 of them, with their atoms relaxed again in VASP.", "check_against_measurements": "This case has no verdict of its own. r²SCAN+rVV10's medians, with zero-point energy, were compared with measurements by marks that were set beforehand. Plain, melt-quenched amorphous SiO₂ passes, against silica glass. For He, Ne, H₂, O₂, Ar and N₂ the barriers to diffusion are off by 0.11 eV (14%) on average, and the permeabilities, at 200 to 1,000 °C, by a factor of 5. With Kr too, the permeabilities' activation energies are off by 0.16 eV (19%). Ar's barriers are too high, and O₂'s and N₂'s too low. SiO₂ of ordinary density that was built by bond switching is too open: its permeabilities are about 30 times too high, and their activation energies just miss their mark of 25%. A looser set of four barriers to diffusion, whose real films may differ from these cells, is off by 44%, and misses its mark of 35%. He's in amorphous ZrSiO₄ is within 1%, and water's is too low by under 10% in SiO₂ and by about a quarter in porous SiCOH, but H₂'s in hydrogenated carbon is six times too high. Against membranes that probably have pores or defects, with no mark, the activation energies of He and H₂ in SiC:H are six to eight times too high, and in the most methylated SiCOH, He's is about 20% too high and CO₂'s a third of the measured one. So a deposited film may pass a gas far more easily than these cells do.", "known_errors": "These are of the barrier to permeation in r²SCAN+rVV10, with percentages of the values' mean size. A case's cells scatter by 0.42 eV (37%) on average, as a standard deviation, so a median of five is itself rough. In cells of 22 films, nearly all of light elements, eight k-points or single points in a second code (our DFT code) each moved it by under 0.01 eV (under 1%) on average. Relaxing at the final settings moved it by 0.02 eV (1%), mostly through one cell that fell by a fifth. In the learned potential, eight copies of the cell with one molecule lowered it by 0.04 eV (3%) on average, and by up to 0.12 eV, in the 20 that converged. A harder search from another seed gave the same value, to 0.03 eV, in 24 of 28 cells, a lower one in two, a higher one in one, and no path in one. ", "film_alone": {"atoms_in_a_cell": {"O": 72, "Ti": 36}, "density_g_per_cm3": 3.84, "median_gap_at_Γ_eV": {"r²SCAN+rVV10": 3.0, "rev-vdW-DF2": 2.62, "PBE0-D3(BJ)": 4.96, "r²SCAN": 2.99}}, "definitions": "A cell's path is the lowest that was found on which the gas can go on without end, in any one direction, through the periodic film. A window is a narrow place between two voids, and a top is a maximum of the energy along a path. The barrier to permeation is the highest top's energy minus the free gas's, and is negative where the whole path lies below that. The barrier to diffusion is that top's energy minus the cell's lowest site's, for a gas that has come to equilibrium among the sites. The gas has to stay whole, with no new covalent bond, though it may bind to a metal's ion, and H₂O, NH₃, HF and H₂ to any cation. Nothing here includes pinholes, cracks, grain boundaries, pores wider than a cell or transport after a reaction, any of which can carry far more in a real film. The potential searched the windows, dropping any hop in which the gas reacts, and it alone shows that a path joins up. DFT converged those of its tops that could be the highest, and their rivals, and then relaxed to both sides of the highest. A ring is a loop of the film's bonds at that top. The gas is followed in straight lines from the top to the minima on both sides, and may cross the smallest ring well before or after the top, which counts only if that ring is still whole. A larger ring is also named if one was found around the gas at the top. A top's lowest vibration is taken for the one along the path, and is left out. The gas's vibrations are harmonic, with the film held. One whose force constant is negative or under 0.05 eV/Å² is listed as soft, and is raised to that wherever it's used. The film's strain energy is that of its atoms as they stand, with the gas taken away, minus the relaxed film's. Two of the film's atoms count as bonded up to 0.33 Å beyond their covalent radii's sum, but not a metal to a metal, Si or Ge, nor two cations that only share an edge. A bond is listed as broken or made only if their distance also changes by more than 0.5 Å.", "cells_with_a_value": 5, "doubts": ["Some of these results are doubtful; see the notes after them."], "median_barrier_to_permeation_eV": {"r²SCAN+rVV10": 1.4, "rev-vdW-DF2": 1.57, "PBE0-D3(BJ)": 1.51, "r²SCAN": 1.69}, "methods_with_dispersion_agree_on_that": {"on_the_sign": true, "spread_eV": 0.17, "as_a_percent_of_r²SCAN+rVV10's": 12}, "median_barrier_to_diffusion_eV": {"r²SCAN+rVV10": 2.13, "rev-vdW-DF2": 2.16, "PBE0-D3(BJ)": 2.11, "r²SCAN": 2.13}, "r²SCAN+rVV10's_medians_with_the_gas's_zero-point_energy_eV": {"permeation": 1.53, "diffusion": 2.09}, "rough_permeability": {"about": "By transition-state theory at each cell's highest top alone: (kT/h) × (q_top/q_gas) × exp(−E/kT) × L²/(3V) ÷ RT. E is the barrier to permeation with no zero-point energy, L the path's repeat and V the cell's volume. q_top is the partition function of the gas's vibrations there, less the lowest, and q_gas the free ideal gas's in a unit volume, both from the bottoms of their wells. Every method takes r²SCAN+rVV10's vibrations. For a dilute gas, the flux through a film is this times the difference in pressure, divided by the thickness. It leaves out other paths and tops, tunnelling, the film's own motion and any change in the film on heating. It's therefore uncertain by a power of ten at best, and by many where the barrier is high, the film is cold or the cells differ. At 25 °C the median cell's lowest site would be half full at about 1e1 Pa, above which the gas isn't dilute and this may not hold.", "median_log10_of_mol_per_m_s_Pa": {"25 °C": {"r²SCAN+rVV10": -41.2, "rev-vdW-DF2": -44.0, "PBE0-D3(BJ)": -42.8, "r²SCAN": -46.0}, "200 °C": {"r²SCAN+rVV10": -32.0, "rev-vdW-DF2": -33.7, "PBE0-D3(BJ)": -33.0, "r²SCAN": -35.0}, "400 °C": {"r²SCAN+rVV10": -27.3, "rev-vdW-DF2": -28.5, "PBE0-D3(BJ)": -28.1, "r²SCAN": -29.4}}, "r²SCAN+rVV10's_in_each_cell": {"25 °C": [-52.9, -30.3, -43.4, -39.0, -41.2], "200 °C": [-39.4, -25.2, -33.4, -30.6, -32.0], "400 °C": [-32.6, -22.5, -28.3, -26.4, -27.3]}}, "by_cell": {"cell 1": {"search": "The potential tried 70 windows and relaxed 147 hops among 75 sites, in 76,986 force calls. The path repeats after 10.7 Å. DFT was run at 4 of its 14 tops, and at 6 of rival paths.", "highest_top": {"energy_above_the_free_gas_eV": {"r²SCAN+rVV10": 2.1, "rev-vdW-DF2": 2.24, "PBE0-D3(BJ)": 2.12, "r²SCAN": 2.37}, "r²SCAN+rVV10": {"it_is": "a converged saddle", "zero-point_energy_above_the_free_gas's_eV": 0.11, "gas's_wavenumbers_per_cm": [390, 550, 610, 770, 1200, 1670, 2490, 3440], "gas's_bonds_Å": [0.981, 1.025], "nearest_contacts_Å": "H···O 1.38, H···O 1.72, O···Ti 1.98, H···Ti 2.15, H···O 2.15, H···Ti 2.30", "gas's_Bader_charge": 0.01, "from_its_centre_to_the_untouched_film's_nearest_atom_Å": 1.59, "film's_largest_move_Å": "Ti 0.85", "film's_strain_energy_eV": 2.11, "film's_bonds_changed": {"broken": {"Ti–O": 2}, "made": {"Ti–O": 1}}, "gas's_atoms_from_its_centre_Å": "O -0.02 0.01 -0.06; H 0.09 0.67 0.65; H 0.26 -0.88 0.36", "film's_atoms_within_4_Å_of_that_centre": "Ti 1.32 0.21 -1.51; O 0.73 1.99 -0.92; O 0.86 -1.90 1.07; O 0.04 -1.00 -2.20; O 0.06 0.96 2.35; O -1.84 -0.92 1.61; Ti -0.04 -1.05 2.47; O -2.49 1.17 -0.35; O 2.12 -1.73 -1.25; Ti 0.89 -2.91 -0.52; O 2.99 0.05 0.76; Ti -0.80 2.91 -1.01; Ti -3.03 0.39 1.15; O -1.02 -3.26 -0.11; O -1.71 1.09 -2.83; Ti 0.14 2.73 2.21; O -1.16 3.23 0.93; O 1.29 1.07 -3.19; O 3.24 0.52 -1.82; O 1.68 3.31 1.14; O 1.71 -0.90 3.45; O -0.76 -2.92 2.59"}}, "barrier_to_diffusion_eV": {"r²SCAN+rVV10": 3.14, "rev-vdW-DF2": 3.05, "PBE0-D3(BJ)": 3.01, "r²SCAN": 3.11}}, "cell 2": {"search": "The potential tried 71 windows and relaxed 65 hops among 63 sites, in 43,804 force calls. The path repeats after 11.0 Å. DFT was run at 2 of its 9 tops, and at 3 of rival paths.", "highest_top": {"energy_above_the_free_gas_eV": {"r²SCAN+rVV10": 0.79, "rev-vdW-DF2": 0.9, "PBE0-D3(BJ)": 1.04, "r²SCAN": 1.08}, "r²SCAN+rVV10": {"it_is": "a converged saddle", "zero-point_energy_above_the_free_gas's_eV": 0.09, "gas's_wavenumbers_per_cm": [340, 510, 600, 800, 1050, 1580, 2410, 3560], "gas's_bonds_Å": [0.981, 1.04], "nearest_contacts_Å": "H···O 1.41, H···O 2.15, O···Ti 2.21, O···Ti 2.23, O···O 2.28, H···O 2.35", "gas's_Bader_charge": 0.03, "from_its_centre_to_the_untouched_film's_nearest_atom_Å": 1.4, "film's_largest_move_Å": "O 1.03", "film's_strain_energy_eV": 2.03, "film's_bonds_changed": {"broken": {"Ti–O": 2}, "made": {"Ti–O": 1}}, "gas's_atoms_from_its_centre_Å": "O -0.07 -0.03 0.00; H 0.82 -0.33 -0.45; H 0.23 0.83 0.38", "film's_atoms_within_4_Å_of_that_centre": "Ti -0.95 -0.60 1.95; Ti -2.02 0.51 -0.92; O 2.16 -0.11 -0.84; O -2.19 0.13 0.82; O 0.77 0.24 2.37; O -0.83 0.16 -2.53; O 0.41 2.19 -1.58; O -0.49 -2.31 1.80; Ti 2.15 1.85 -1.16; O 2.25 1.90 0.92; O -2.25 2.30 -0.68; O -2.60 -1.37 -1.75; O 2.86 -1.37 1.42; Ti 2.86 0.44 1.97; Ti 3.58 -1.16 -0.55; Ti 0.36 1.31 -3.60; O 2.16 1.16 -2.99; Ti -1.63 -1.34 -3.32; O -0.04 -2.56 -3.03"}}, "barrier_to_diffusion_eV": {"r²SCAN+rVV10": 1.58, "rev-vdW-DF2": 1.48, "PBE0-D3(BJ)": 1.73, "r²SCAN": 1.59}, "the_step_across_that_top_in_r²SCAN+rVV10": {"gas's_move_Å": 2.5, "film's_largest_move_Å": 1.0, "smallest_ring_found_that_the_gas_passes_through": "Ti₅O₅", "top_above_the_minima_on_its_two_sides,_at_the_relaxations'_settings_eV": [1.03, 0.14]}}, "cell 3": {"search": "The potential tried 70 windows and relaxed 149 hops among 75 sites, in 77,276 force calls. The path repeats after 11.0 Å. DFT was run at 3 of its 16 tops, and at 13 of rival paths.", "highest_top": {"energy_above_the_free_gas_eV": {"r²SCAN+rVV10": 1.54, "rev-vdW-DF2": 1.75, "PBE0-D3(BJ)": 1.51, "r²SCAN": 1.81}, "r²SCAN+rVV10": {"it_is": "a converged saddle", "zero-point_energy_above_the_free_gas's_eV": 0.11, "gas's_wavenumbers_per_cm": [370, 560, 710, 770, 940, 1600, 3020, 3060], "gas's_bonds_Å": [0.998, 1.0], "nearest_contacts_Å": "H···O 1.48, H···O 1.60, O···Ti 2.10, O···O 2.34, H···O 2.35, H···O 2.35", "gas's_Bader_charge": 0.01, "from_its_centre_to_the_untouched_film's_nearest_atom_Å": 1.6, "film's_largest_move_Å": "O 1.13", "film's_strain_energy_eV": 2.28, "film's_bonds_changed": {"broken": {"Ti–O": 2}, "made": {"Ti–O": 2}}, "gas's_atoms_from_its_centre_Å": "O -0.07 0.01 0.00; H 0.63 0.44 -0.57; H 0.43 -0.64 0.57", "film's_atoms_within_4_Å_of_that_centre": "Ti -2.07 0.31 0.53; O 2.01 0.23 -1.07; O -1.79 0.54 -1.49; O -1.91 -1.50 -0.08; O -0.94 0.19 2.30; O 1.34 -1.59 1.47; Ti -1.23 -1.29 -1.89; O -1.66 2.25 0.59; O 1.30 2.60 0.08; O 0.78 -2.56 -1.13; Ti 2.38 -1.58 -1.14; Ti -0.17 2.81 1.42; Ti 0.42 -1.13 2.97; O 0.10 -1.25 -3.13; Ti 2.96 1.68 -0.43; O 1.97 0.17 2.91; O -1.36 -2.04 2.82; Ti -1.65 1.88 -2.79; O -0.79 3.18 -1.82; Ti 3.16 -0.86 1.86; O -3.34 -0.54 1.74; O 3.74 0.84 0.92"}}, "barrier_to_diffusion_eV": {"r²SCAN+rVV10": 2.26, "rev-vdW-DF2": 2.27, "PBE0-D3(BJ)": 2.12, "r²SCAN": 2.24}, "the_step_across_that_top_in_r²SCAN+rVV10": {"gas's_move_Å": 1.3, "film's_largest_move_Å": 1.7, "top_above_the_minima_on_its_two_sides,_at_the_relaxations'_settings_eV": [0.58, 0.8]}}, "cell 4": {"search": "The potential tried 70 windows and relaxed 136 hops among 84 sites, in 76,291 force calls. The path repeats after 10.8 Å. DFT was run at 1 of its 26 tops, and at 12 of rival paths.", "highest_top": {"energy_above_the_free_gas_eV": {"r²SCAN+rVV10": 1.31, "rev-vdW-DF2": 1.53, "PBE0-D3(BJ)": 1.33, "r²SCAN": 1.58}, "r²SCAN+rVV10": {"it_is": "a converged saddle", "zero-point_energy_above_the_free_gas's_eV": 0.08, "gas's_wavenumbers_per_cm": [400, 460, 670, 740, 1060, 1540, 2260, 3490], "gas's_bonds_Å": [0.979, 1.042], "nearest_contacts_Å": "H···O 1.32, H···O 1.74, O···Ti 1.91, H···O 2.12, O···O 2.33, O···O 2.38", "gas's_Bader_charge": 0.05, "from_its_centre_to_the_untouched_film's_nearest_atom_Å": 1.88, "film's_largest_move_Å": "O 0.39", "film's_strain_energy_eV": 1.56, "film's_bonds_changed": "none", "gas's_atoms_from_its_centre_Å": "O 0.00 -0.07 -0.01; H 0.75 0.62 0.22; H -0.78 0.50 -0.13", "film's_atoms_within_4_Å_of_that_centre": "Ti 0.00 -1.54 -1.22; O 1.15 1.67 0.91; O 0.30 0.22 -2.35; O -1.47 -1.87 0.01; O -1.74 1.33 1.07; O 1.95 -1.16 -1.23; O -0.70 -0.39 2.49; Ti 0.04 1.35 2.46; O -2.02 1.37 -1.61; Ti -2.39 -0.51 1.65; O 0.80 -2.93 -0.17; Ti 2.12 0.25 -2.52; Ti -2.63 2.25 -0.18; O -1.04 -2.18 -2.57; O 2.54 1.82 -1.65; Ti -0.86 -3.35 0.88; Ti 2.27 2.77 0.00; Ti -0.81 1.59 -3.12; Ti 2.73 -2.39 -0.01; O 0.20 -2.79 2.40; O 2.59 -1.99 1.77; O -2.23 -2.29 2.29; O -0.28 3.17 2.37"}}, "barrier_to_diffusion_eV": {"r²SCAN+rVV10": 2.13, "rev-vdW-DF2": 2.16, "PBE0-D3(BJ)": 2.07, "r²SCAN": 2.13}}, "cell 5": {"search": "The potential tried 71 windows and relaxed 111 hops among 62 sites, in 66,938 force calls. The path repeats after 10.6 Å. DFT was run at 3 of its 14 tops, and at 13 of rival paths.", "highest_top": {"energy_above_the_free_gas_eV": {"r²SCAN+rVV10": 1.4, "rev-vdW-DF2": 1.57, "PBE0-D3(BJ)": 1.59, "r²SCAN": 1.69}, "r²SCAN+rVV10": {"it_is": "a converged saddle", "zero-point_energy_above_the_free_gas's_eV": 0.12, "gas's_wavenumbers_per_cm": [330, 400, 450, 920, 1070, 1560, 3210, 3310], "gas's_bonds_Å": [0.989, 0.99], "nearest_contacts_Å": "H···O 1.59, H···O 1.62, H···O 2.08, O···Ti 2.11, H···Ti 2.23, O···O 2.30", "gas's_Bader_charge": -0.01, "from_its_centre_to_the_untouched_film's_nearest_atom_Å": 2.04, "film's_largest_move_Å": "O 0.46", "film's_strain_energy_eV": 1.26, "film's_bonds_changed": "none", "gas's_atoms_from_its_centre_Å": "O 0.01 -0.01 -0.07; H -0.14 0.79 0.50; H 0.02 -0.68 0.65", "film's_atoms_within_4_Å_of_that_centre": "Ti -1.76 -0.67 -1.01; O -0.15 -1.25 -2.00; O 0.46 -0.94 2.16; O -0.99 1.44 1.72; O -1.97 1.05 -1.09; O 2.44 0.02 -0.49; O -1.80 -1.70 0.66; Ti 2.15 -0.94 1.26; Ti 1.67 -0.75 -2.22; O -0.10 2.82 -0.78; Ti -1.73 2.50 0.35; Ti -1.23 -1.90 2.33; O 2.02 -2.54 0.24; O 2.69 0.82 1.86; Ti -0.35 0.88 3.33; Ti 3.06 1.67 0.21; O 1.80 3.19 0.94; O 2.40 0.72 -2.95; O -2.39 -1.68 -2.60; O -3.78 -0.85 -0.63; O -1.66 -0.54 3.59"}}, "barrier_to_diffusion_eV": {"r²SCAN+rVV10": 1.98, "rev-vdW-DF2": 1.94, "PBE0-D3(BJ)": 2.11, "r²SCAN": 1.98}, "the_step_across_that_top_in_r²SCAN+rVV10": {"gas's_move_Å": 0.3, "film's_largest_move_Å": 0.4, "top_above_the_minima_on_its_two_sides,_at_the_relaxations'_settings_eV": [0.76, 0.03]}}}, "notes_on_the_results": {"doubts": ["The gas broke up or bonded to the film in 194 of the learned potential's 996 relaxations to a site, and in r²SCAN+rVV10's runs at 16 of 74 sites and tops. Those runs are left out. Many starts force it into tight places, so that share isn't a likelihood. Such a reaction could hold it more tightly, or carry it through in another form. A path also has to go round any hop in which it reacts, which can make the barrier far higher.", "In r²SCAN+rVV10 the gas reacts with the film on its way down from cell 1's highest top. That top is still counted, but the gas wouldn't stay whole on that path.", "The search in cell 1 stopped at its limit, so a lower path is more likely to have been missed there.", "The search in cell 3 stopped at its limit, so a lower path is more likely to have been missed there.", "In r²SCAN+rVV10 the gas reacts with the film on its way down from cell 4's highest top. That top is still counted, but the gas wouldn't stay whole on that path.", "The search in cell 4 stopped at its limit, so a lower path is more likely to have been missed there.", "Across cell 5's highest top the gas's centre moves only 0.3 Å, so there it only turns or shifts, and a lower path may avoid that.", "The search in cell 5 stopped at its limit, so a lower path is more likely to have been missed there."]}, "run_times": ["r²SCAN+rVV10 relaxation and vibrations of the free gas, in VASP (3 atoms): 507 s on 16 vCPUs (Intel Xeon).", "single points in r²SCAN+rVV10, then rev-vdW-DF2, then r²SCAN, then PBE0-D3(BJ), in VASP, 16 runs (3 to 111 atoms): 158 to 7,779 s each on 16 vCPUs (AMD EPYC, Intel Xeon).", "r²SCAN+rVV10 relaxation of the film alone, in VASP, 12 runs (108 atoms): 381 to 1,754 s each on 16 vCPUs (AMD EPYC, Intel Xeon).", "the search for sites and paths with the learned potential PET-MAD-S 1.6, 5 runs (111 atoms): 6,898 to 9,559 s each on 16 vCPUs (AMD EPYC, Intel Xeon).", "r²SCAN+rVV10 relaxation of the gas at a site, in VASP, 14 runs (111 atoms): 229 to 1,020 s each on 16 vCPUs (AMD EPYC, Intel Xeon).", "r²SCAN+rVV10 search for the saddle at a top, in VASP, 60 runs (111 atoms): 709 to 6,944 s each on 16 vCPUs (AMD EPYC, Intel Xeon).", "r²SCAN+rVV10 relaxations from both sides of the highest top, in VASP, 5 runs (111 atoms): 1,984 to 4,325 s each on 16 vCPUs (AMD EPYC, Intel Xeon).", "single points in r²SCAN+rVV10, in VASP, 10 runs (108 atoms): 461 to 1,144 s each on 16 vCPUs (AMD EPYC, Intel Xeon).", "r²SCAN+rVV10 vibrations of the gas in the held film, in VASP, 10 runs (111 atoms): 1,652 to 2,765 s each on 16 vCPUs (AMD EPYC, Intel Xeon)."]}